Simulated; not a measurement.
{"formula": "Sr3In", "space_group": "P4/mmm", "property": "orbital make-up of the electronic states", "method": {"name": "r²SCAN, with Löwdin's projections of the states", "program": "our DFT code", "known_error": "In our tests on 61 crystals, our DFT code and VASP agreed within 0.05 eV on a centre and 1 point on a share nine times in ten, but another choice of orbitals often changes a share by 10 to 60% of itself, and typically moves a centre by 0.1 eV, or by 0.3 for an early metal's d and 0.7 for a metal's p."}, "notes": ["Our DFT code projects the states on free atoms' orbitals, made orthogonal by Löwdin's method, and our own script averages over energy, so counts and shares are approximate.", "A shell's centre is the mean energy of the middle 80% of its filled states, over all its element's atoms, and its marks are the means around their 10% and 90% points. Its count includes its share of the bonds, so a formally empty shell has one too.", "Energies are from the Fermi level, and states are counted down to −17 eV. A shell may have gaps between its marks, so its centre is a mean and needn't be a level. Weight in a distant band can pull a mark far out, and the centre too.", "Densities of states are of both spins, and are converged to about 5%, except beside narrow peaks and in dips. Those at the Fermi level are averaged over about 0.1 eV, so beside a steep edge they take in its tail.", "The rest of the states lies in shells that aren't named, such as most elements' outer s, or in no orbital, as between the atoms. Most metals' empty p shells aren't projected on, so their neighbours' counts and shares take in part of that weight.", "The empty d shell of Sr is projected on for the shares, and not for the counts.", "The d shell of Sr is wide enough to take in part of the neighbours' states, so its weight at the Fermi level can be too high.", "These states are calculated without spin–orbit coupling, which would split In 5p."], "caution": "The crystal's structure or ground state is in some doubt; see the notes after the results.", "structure": {"cell": {"a": 4.139, "c": 10.466}, "sites": [["Sr", "1a", 0, 0, 0], ["Sr", "2h", 0.5, 0.5, 0.3149], ["In", "1b", 0, 0, 0.5]], "relaxed_in": "r²SCAN", "starting_structure": "a calculated one from the Alexandria database"}, "values": {"filled_shells": {"In 5s": {"electrons_per_atom": 1.7, "centre_eV": -5.11, "lower_mark_eV": -6.1, "upper_mark_eV": -2.4}, "In 5p": {"electrons_per_atom": 3.0, "centre_eV": -1.15, "lower_mark_eV": -2.6, "upper_mark_eV": -0.3}}, "states_at_the_fermi_level_per_eV_per_atom": 0.72, "mean_states_per_eV_per_atom_in_ranges_from_the_fermi_level": {"−1.5 to 0 eV": 0.78, "−0.3 to 0 eV": 0.81, "0 to 0.3 eV": 0.87, "0 to 1.5 eV": 1.09}, "shares_at_the_fermi_level_percent": {"Sr 4d": 61, "In 5p": 21, "In 5s": 2, "the rest": 17}, "states_at_the_fermi_level_per_eV_per_atom_of_its_element": {"Sr 4d": 0.58, "In 5s": 0.045, "In 5p": 0.61}}, "ground_state": {"method": "r²SCAN", "program": "our DFT code", "energy_above_hull_meV_per_atom": 65, "magnetic_order": "ferromagnetic", "kind_of_order_is_decided_in_this_method": false}, "notes_on_the_results": {"notes": ["Within 1.5 eV of the Fermi level the density of states, per eV and atom and averaged over about 0.1 eV, is highest (1.40) at +1.15 eV. Within 1.5 eV of the Fermi level it is lowest (0.64) at −1.15 eV.", "The remaining notes are on the crystal's structure and ground state.", "The magnetic order is undecided, since the lowest states are too close to rank with confidence. DFT often gives a metal weak moments that the real one lacks, so this one's may not be real."]}, "run_times": {"this_property": ["Our DFT code, r²SCAN single point with density of states, 6 runs (4 atoms, 1,792-point k-mesh for the density of states, spin-polarised): from 21 s (324 k-points) to 31 s (845 k-points) on 16 vCPUs (AMD EPYC), summing to 2.5 min.", "Of these, the runs added for the analysis of the shells (methods run: r²SCAN) used 20 vCPU-minutes.", "Of these, the runs added for the analysis of the Fermi level (methods run: r²SCAN) used 20 vCPU-minutes.", "A calculation may also rest on runs that weren't added for it."]}}